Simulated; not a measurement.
{"material": "amorphous Si₉₅Mg₅ oxide", "family": "silicate glasses and oxynitrides", "design": {"base": "Si", "second": "Mg", "second_percent": 5, "third": null, "third_percent": 0, "fourth": null, "fourth_percent": 0, "nitrogen": 0}, "nominal_atomic_percent": {"Mg": 1.69, "O": 66.1, "Si": 32.2}, "method": "The learned potential PET-MAD-S 1.6 cooled 6 melts of about 100 atoms (starting temperature 4000 to 4500 K) at 88 to 99 K/ps, with its pressure corrected to DFT's, to 45% of their starting temperature, and then to 300 K in a few ps. r²SCAN+rVV10 then relaxed each glass's atoms and volume at 0 K. Springs kept the hot anions from pairing. So fast a quench leaves more disorder than a real glass has, and the composition may really crystallise or unmix. VASP then calculated the cells in r²SCAN+rVV10 at one k-point, without spin. A learned potential proposes how the ions follow a strain or a field, and directions in which it slides are pinned. That can leave one cell's modulus a fifth too high. The moduli are Voigt's averages, an upper bound. Neighbours are counted within 1.32 times the cation's usual distance to its three nearest anions, and their means are over the cations. The mean bond length averages each kind of bond's median. The formation energy is from the elements' crystals and molecules, with no correction. The electrons' responses are plain r²SCAN's. The spectrum is of independent electrons on a finer mesh, with the empty bands raised by HSE06's shift. Tauc's line is fitted where α is 30,000 to 200,000 per cm, and no gap is given where it ends well below the cells' lowest transitions. The index is at 633 nm, from ε∞ in a finite field, with that spectrum's dispersion.", "check_against_measurements": {"summary": "Against measurements on dense films and bulk glasses of oxides and oxynitrides, this method's mean error, and its root-mean-square error in a change, were: density 1% low and 5% (45 cases); Young's modulus 18% low and 21% (29 cases); index 1% high and 3% (34 cases); dielectric constant κ 3% low and 37% (76 cases); Tauc gap 13% low and 23% (31 cases, and 1 with no value). Over amorphous materials of all sorts, they were 1% high and 2% for 50 bond lengths, and 1% high and 13% for 53 coordination numbers. No formation energy or thermal conductivity was compared.", "properties": {"density": {"bar": "met", "least_change_taken_as_resolved": "12%"}, "Young's modulus": {"bar": "missed, with an error in a change of 21% (23% among films), against a bar of 11% and 64% for predicting no change", "least_change_taken_as_resolved": "26%"}, "refractive index": {"bar": "missed, with an error in a change of 4.1% among films, against a bar of 3.5% and 19% for predicting no change", "least_change_taken_as_resolved": "7%"}, "dielectric constant κ": {"bar": "missed, with an error in a change of 37% (45% among films), against a bar of 15% and 90% for predicting no change", "least_change_taken_as_resolved": "57%"}, "Tauc gap": {"bar": "missed, with an error in a change of 23%, against a bar of 9% and 39% for predicting no change", "least_change_taken_as_resolved": "26%"}, "mean bond length": {"bar": "missed, with an error in a change of 2.7% among films, against a bar of 2% and 22% for predicting no change", "least_change_taken_as_resolved": "4%"}, "mean coordination number": {"bar": "missed, with an error in a change of 13% (15% among films), against a bar of 10% and 69% for predicting no change", "least_change_taken_as_resolved": "17%"}}}, "density_g_per_cm3": {"mean": 2.243, "standard_error": 0.032, "cells": 6}, "youngs_modulus_gpa": {"mean": 72.416, "standard_error": 2.788, "cells": 6}, "refractive_index": {"mean": 1.469, "standard_error": 0.007, "cells": 4}, "static_dielectric_constant": {"mean": 4.018, "standard_error": 0.056, "cells": 4}, "tauc_gap_ev": {"mean": 7.607, "standard_error": 0.143, "cells": 4}, "mean_coordination": {"mean": 4.0, "standard_error": 0.013, "cells": 6}, "mean_bond_length_angstrom": {"mean": 1.64, "standard_error": 0.004, "cells": 6}, "formation_energy_ev_per_atom": {"mean": -2.967, "standard_error": 0.007, "cells": 6}, "neighbours": {"Mg": {"O": {"number": 4.0, "median_distance_angstrom": 2.024}}, "O": {"Mg": {"number": 0.101, "median_distance_angstrom": 2.024}, "Si": {"number": 1.95, "median_distance_angstrom": 1.62}}, "Si": {"O": {"number": 4.0, "median_distance_angstrom": 1.62}}}, "spectrum": {"note": "Near and below the gap it includes the defect states that so fast a quench leaves.", "photon_energy_ev": [6.6, 7.1, 7.6, 8.1, 8.6, 9.1, 9.6, 10.1, 10.6], "epsilon_2": [0.015, 0.025, 0.048, 0.077, 0.172, 0.319, 0.551, 0.853, 1.145]}, "notes_on_the_results": {"remarks": ["HSE06's highest filled and lowest empty levels at Γ, which may be a defect's, lie 6.26, 6.68, 5.58, 5.91 eV apart in the cells. It puts the six levels on each side of the gap 1.11 eV further apart, on average, than r²SCAN does.", "Tauc's line is fitted to the cells' mean r²SCAN spectrum of independent electrons, raised by that much, where α is 30,000 to 200,000 cm⁻¹. α first reaches 10,000 cm⁻¹ at 7.45 eV and 100,000 cm⁻¹ at 9.30 eV.", "The cells' own indices are 1.479, 1.481, 1.451, 1.466, and those cells' mean density is 2.242 g/cm³."]}, "run_times": ["melt and quench on the learned potential PET-MAD-S 1.6 (with VASP's single points, to correct its pressure), 5 runs (100 to 101 atoms): 4,221 to 4,540 s each on 4 vCPUs (AMD EPYC).", "r²SCAN+rVV10 relaxation in VASP, 6 runs (100 to 101 atoms): 286 to 644 s each on 16 vCPUs (AMD EPYC, Intel Xeon).", "r²SCAN response to a field in VASP, 4 runs (100 to 101 atoms): 786 to 1,847 s each on 16 vCPUs (AMD EPYC, Intel Xeon).", "r²SCAN+rVV10 force constants in VASP, 4 runs (100 to 101 atoms): 409 to 690 s each on 16 vCPUs (AMD EPYC, Intel Xeon).", "r²SCAN+rVV10 elastic constants in VASP, 6 runs (100 to 101 atoms): 591 to 1,099 s each on 16 vCPUs (AMD EPYC, Intel Xeon).", "HSE06 levels in VASP, 4 runs (100 to 101 atoms): 133 to 176 s each on 16 vCPUs (AMD EPYC, Intel Xeon).", "r²SCAN optical spectrum in VASP, 4 runs (100 to 101 atoms): 342 to 1,166 s each on 16 vCPUs (AMD EPYC, Intel Xeon).", "r²SCAN response to a field in VASP (again, by damped steps, as the Born charges had missed their sum rule), 2 runs (100 to 101 atoms): 1,650 to 3,247 s each on 16 vCPUs (AMD EPYC).", "melt and quench on the learned potential PET-MAD-S 1.6 (100 atoms): 3,268 s on 4 vCPUs (Intel Xeon)."]}